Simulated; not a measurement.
{"formula": "BaZnCoF6", "space_group": "C2/c", "property": "refractive index and optical absorption", "method": {"name": "r²SCAN+U by independent particles, moved to HSE06's gap, without excitons, local fields, phonons or spin–orbit coupling", "program": "dft", "known_error": "We have no test on magnets, and in our tests on 54 other crystals with direct gaps over 1.2 eV, it missed the refractive index measured below the gap by 3% on average."}, "notes": ["In a magnet one shift for all transitions is crude, and those within an ion's own shell, which colour many such crystals, are missing.", "The onsets share the error of HSE06's gap. In our tests on 44 magnetic insulators of 3d metals, HSE06 missed the measured gap, mostly an edge of absorption, by 0.7 eV on average, and was usually too wide.", "The remaining notes are on the crystal's structure and ground state.", "The crystal's structure is within 0.1 Å of space group P-31c.", "In our tests on five chlorides and bromides, the gap in r²SCAN with a U was up to 1.5 eV too narrow. We have tested no fluoride, whose gap may be several eV too narrow.", "r²SCAN+U can choose the wrong magnetic order, or give one to a crystal that really has none.", "With a U, an order of the d orbitals can distort a crystal far more than it really does."], "caution": "The crystal's structure or ground state is in some doubt; see the notes after the results.", "structure": {"cell": {"a": 5.361, "b": 9.357, "c": 11.15, "beta": 90.06}, "sites": [["Ba", "4a", 0, 0, 0], ["Zn", "4e", 0, 0.3345, 0.25], ["Co", "4e", 0, 0.6669, 0.25], ["F", "8f", 0.1158, 0.4994, 0.3541], ["F", "8f", 0.1855, 0.1888, 0.3522], ["F", "8f", 0.1883, 0.1879, 0.852]], "relaxed_in": "r²SCAN+U (U = 2.3 eV on Co)", "starting_structure": "a calculated one from the Alexandria database"}, "values": {"refractive_index_at_long_wavelengths": 1.48, "electronic_permittivity": 2.2, "refractive_index_at_589_nm": 1.49, "birefringence_at_long_wavelengths": 0.003, "birefringence_at_589_nm": 0.003, "abbe_number": 80, "onset_of_direct_absorption_at_1_per_μm_eV": 6.79, "onset_above_band_gap_eV": 1.76, "onset_of_direct_absorption_at_10_per_μm_eV": 7.96, "direct_absorption_at_589_nm_per_μm": 0, "efficiency_of_an_ideal_solar_cell_0.5_μm_thick_by_direct_absorption_percent": 0.0}, "ground_state": {"method": "r²SCAN+U", "program": "dft", "energy_above_hull_meV_per_atom": 29, "magnetic_order": "ferromagnetic", "kind_of_order_is_decided_in_this_method": false}, "notes_on_the_results": {"notes": ["Every transition is moved up by 1.09 eV, which makes the least direct gap 5.11 eV, as in HSE06. The band gap in HSE06 is 5.03 eV, and without a phonon or the flip of a spin nothing is absorbed between the two.", "The transition across r²SCAN+U's least direct gap, at Γ, is forbidden or nearly so: its Kane energy 2|p|²/m is under 0.01 eV. The first transition at that point whose mean Kane energy is 1 eV or more lies 2.99 eV higher.", "Direct absorption that is under 1 per μm, but can still matter in a thick piece, begins at the least direct gap of 5.11 eV.", "The polarisations' onsets lie close together: their spread, from where one reaches 1 per μm to where all do, is 0.03 eV.", "Up to 12 eV, the mean ε₂, smoothed by 0.1 eV, has peaks of 1.9 at 9.8 eV and 1.5 at 11.3 eV.", "The remaining notes are on the crystal's structure and ground state.", "The crystal's relaxation began in space group P-31c with 18 atoms in the primitive cell, and didn't keep that symmetry.", "The magnetic order is undecided, since the lowest states are too close to rank with confidence."]}, "run_times": {"this_property": ["HSE06 single point with band energies (18 atoms, 24 k-points, bands at 3 k-points, spin-polarised): 52 s on 16 vCPUs (AMD EPYC).", "r²SCAN+U single point with independent-particle optics (18 atoms, 147 k-points, 163 bands, k·p interpolation between the k-points, spin-polarised): 59 s on 16 vCPUs (AMD EPYC).", "r²SCAN+U single point with independent-particle optics (18 atoms, 147 k-points, 1 k-point for the optics, 53 empty bands, spin-polarised): 58 s on 16 vCPUs (AMD EPYC).", "Together these used 45 vCPU-minutes."]}}